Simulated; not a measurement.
{"formula": "KGd2CuS4", "space_group": "Cmcm", "property": "electric field gradients and quadrupole couplings", "method": {"name": "r²SCAN", "program": "dft", "known_error": "In our tests on 74 crystals, none a known magnet or with a U, 83 quadrupole couplings lay typically 10% from the measured ones, but small ones can be far off, and in four salts with nearly degenerate d orbitals Fe's Mössbauer splittings were mostly 1.6 to 3 times too large."}, "notes": ["The gradients are for atoms at rest. Vzz is the tensor's principal value of largest size. A coupling is the size of eQVzz/h, for the isotope's tabulated quadrupole moment Q (Stone, IAEA, INDC(NDS)-0833, 2021). A site's number counts its element's sites in the structure's order.", "Spin–orbit coupling is left out, which can move the gradients at and beside Gd. In our tests it moved some heavy elements' by next to nothing, and Bi's in Bi₂Se₃ by over half.", "The gradient at Gd is less sure than the known error says: in our tests on three metals, Gd's was 0.4 to 1.6 times the measured one.", "The gradients are those of the magnetic state, whose order, uneven filling of the orbitals or slight distortion can give a site a gradient or an asymmetry that the structure's symmetry forbids. Where it makes a site's atoms differ, the largest is given. An NQR line leaves out the hyperfine field of that order, which would split it.", "The remaining notes are on the crystal's structure and ground state.", "The gap in r²SCAN is typically 20 to 30% too narrow, by our tests.", "r²SCAN can choose the wrong magnetic order, or give one to a crystal that really has none."], "caution": "Some of these results are doubtful; see the notes after them.", "structure": {"cell": {"a": 3.986, "b": 13.591, "c": 13.768}, "sites": [["K", "4c", 0, 0.1078, 0.25], ["Gd", "8f", 0, 0.3655, 0.0623], ["Cu", "4c", 0, 0.8366, 0.25], ["S", "4a", 0, 0, 0], ["S", "4c", 0, 0.4293, 0.25], ["S", "8f", 0, 0.263, 0.6127]], "relaxed_in": "r²SCAN", "starting_structure": "a calculated one from the Materials Project"}, "values": {"sites": {"K": {"Vzz_1e21_V_per_m2": 0.64, "asymmetry": 0.74, "isotope": "39K", "quadrupole_coupling_size_MHz": 0.93, "highest_NQR_line_MHz": 0.506}, "Gd": {"Vzz_1e21_V_per_m2": 2.09, "asymmetry": 0.2, "isotope": "155Gd", "quadrupole_coupling_size_MHz": 64.1, "highest_NQR_line_MHz": 32.2}, "Cu": {"Vzz_1e21_V_per_m2": -2.29, "asymmetry": 0.86, "Vzz_axis": "along a", "isotope": "63Cu", "quadrupole_coupling_size_MHz": 12.2, "highest_NQR_line_MHz": 6.81}, "S1": {"Vzz_1e21_V_per_m2": -1.86, "asymmetry": 0.74, "isotope": "33S", "quadrupole_coupling_size_MHz": 3.12, "highest_NQR_line_MHz": 1.7}, "S2": {"Vzz_1e21_V_per_m2": 5.28, "asymmetry": 0.42, "isotope": "33S", "quadrupole_coupling_size_MHz": 8.85, "highest_NQR_line_MHz": 4.55}, "S3": {"Vzz_1e21_V_per_m2": 3.7, "asymmetry": 0.27, "isotope": "33S", "quadrupole_coupling_size_MHz": 6.21, "highest_NQR_line_MHz": 3.14}}}, "ground_state": {"method": "r²SCAN", "program": "dft", "energy_above_hull_meV_per_atom": 0, "magnetic_order": "antiferromagnetic"}, "notes_on_the_results": {"notes": ["By Löwdin's projections, Cu's d orbitals hold 9.77 electrons, and dxy + dx²−y² − (dxz + dyz)/2 − dz² is −0.03, with z along the axis of Vzz. These counts move charge from anions to cations, so they compare only between sites with like neighbours, and to about 0.03 electron. A positive imbalance makes Vzz more positive, but uneven p orbitals, which aren't counted, often outweigh it.", "Where the asymmetry is near 1, Vzz's sign and axis say little."]}, "run_times": {"this_property": ["r²SCAN single point with electric field gradients (16 atoms, 96 k-points, spin-polarised): 56 s on 16 vCPUs (AMD EPYC).", "r²SCAN single point (16 atoms, 96 k-points, spin-polarised): 69 s on 16 vCPUs (AMD EPYC).", "Together these used 33 vCPU-minutes."]}}